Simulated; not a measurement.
{"formula": "Fe5Ir", "space_group": "Cmmm", "property": "Bader charges", "method": {"name": "r²SCAN, with Bader's analysis of the density", "program": "our DFT code", "known_error": "In our tests on over 100 crystals, our DFT code's and VASP's mean charges of an element differed by 0.01 e in the median, and by about 0.3 e at most, in perchlorates, where our DFT code's match a calculation with all the electrons."}, "notes": ["Sites are numbered by element in the order of the structure's list, and are given only where an element's atoms differ by 0.05 e or more.", "A Bader charge is not an oxidation state: in a salt it's usually smaller, and in an alloy it also counts how the atoms share the space.", "Our own script averages the atoms' charges, and gives any maximum of the density on a bond between two like atoms of a non-metal or metalloid to those atoms.", "Electrons between the atoms, as in an electride, count as an atom's unless the density has a maximum there.", "The values leave out spin–orbit coupling.", "The remaining notes are on the crystal's structure and ground state.", "r²SCAN puts the magnetic metals Cr, Fe and Co too low in energy beside many of their compounds, so one that has been made can seem unstable, most of all where that element is among its competing phases.", "The magnetic orders were compared without spin–orbit coupling, which is strong on Ir, and can change which is lowest.", "r²SCAN can give a metal moments that are too large, or that the real one lacks, and can choose the wrong order."], "caution": "The crystal's structure or ground state is in some doubt; see the notes after the results.", "values": {"mean_charges_e": {"Fe": 0.22, "Ir": -1.1}, "charges_of_unlike_sites_e": {"Fe1": 0.43, "Fe2": 0.13, "Fe3": 0.2}, "mean_basin_volumes_Å3": {"Fe": 11.3, "Ir": 18.1}}, "structure": {"cell": {"a": 2.899, "b": 12.364, "c": 4.148}, "sites": [["Fe", "2a", 0, 0, 0], ["Fe", "4i", 0, 0.3316, 0], ["Fe", "4j", 0, 0.1701, 0.5], ["Ir", "2c", 0.5, 0, 0.5]], "relaxed_in": "r²SCAN", "starting_structure": "a calculated one from the Alexandria database"}, "ground_state": {"method": "r²SCAN", "program": "our DFT code", "energy_above_hull_meV_per_atom": 7, "magnetic_order": "ferromagnetic"}, "notes_on_the_results": {"notes": ["The remaining notes are on the crystal's structure and ground state.", "The crystal's relaxation moved far from the starting structure.", "The crystal's relaxation began in space group Amm2 with 6 atoms in the primitive cell, and ended within 0.03 Å of the higher symmetry of space group Cmmm.", "Another structure of this formula, one from Alexandria in space group Cmmm too but with its atoms arranged differently, lies 6 meV per atom below the crystal."]}, "run_times": {"this_property": ["Our DFT code, r²SCAN single point with Bader charges (6 atoms, 1,296 k-points, spin-polarised): 88 s on 4 vCPUs (AMD EPYC)."]}}